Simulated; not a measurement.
{"formula": "Ca6P3O", "space_group": "Cmc2_1", "property": "orbital make-up of the electronic states", "method": {"name": "r²SCAN+rVV10, with Löwdin's projections of the states", "program": "our DFT code", "known_error": "In our tests on 61 crystals, our DFT code and VASP agreed within 0.05 eV on a centre and 1 point on a share nine times in ten, but another choice of orbitals often changes a share by 10 to 60% of itself, and typically moves a centre by 0.1 eV, or by 0.3 for an early metal's d and 0.7 for a metal's p."}, "notes": ["Our DFT code projects the states on free atoms' orbitals, made orthogonal by Löwdin's method, and our own script averages over energy, so counts and shares are approximate.", "A shell's centre is the mean energy of the middle 80% of its filled states, over all its element's atoms, and its marks are the means around their 10% and 90% points. Its count includes its share of the bonds, so a formally empty shell has one too.", "What a shell has below the lowest energy that is counted, as in the 2s bands of N, O and F, is left out, so its count can be short.", "Energies are from the Fermi level, and states are counted down to −12 eV. A shell may have gaps between its marks, so its centre is a mean and needn't be a level. Weight in a distant band can pull a mark far out, and the centre too.", "Densities of states are of both spins, and are converged to about 5%, except beside narrow peaks and in dips. Those at the Fermi level are averaged over about 0.1 eV, so beside a steep edge they take in its tail.", "The rest of the states lies in shells that aren't named, such as most elements' outer s, or in no orbital, as between the atoms. Most metals' empty p shells aren't projected on, so their neighbours' counts and shares take in part of that weight.", "The empty d shell of Ca is projected on for the shares, and not for the counts.", "The d shell of Ca is wide enough to take in part of the neighbours' states, so its weight at the Fermi level can be too high."], "caution": "The crystal's structure or ground state is in some doubt; see the notes after the results.", "values": {"filled_shells": {"P 3p": {"electrons_per_atom": 4.9, "centre_eV": -3.04, "lower_mark_eV": -3.9, "upper_mark_eV": -2.5}, "O 2p": {"electrons_per_atom": 5.4, "centre_eV": -4.95, "lower_mark_eV": -5.1, "upper_mark_eV": -4.4}}, "states_at_the_fermi_level_per_eV_per_atom": 0.3, "mean_states_per_eV_per_atom_in_ranges_from_the_fermi_level": {"−1.5 to 0 eV": 0.067, "−0.3 to 0 eV": 0.19, "0 to 0.3 eV": 0.51, "0 to 1.5 eV": 0.65}, "shares_at_the_fermi_level_percent": {"Ca 3d": 65, "P 3p": 6, "O 2p": 1, "the rest": 28}, "states_at_the_fermi_level_per_eV_per_atom_of_its_element": {"Ca 3d": 0.32, "P 3p": 0.062, "O 2p": 0.027}}, "structure": {"cell": {"a": 11.118, "b": 13.734, "c": 6.687}, "sites": [["Ca", "4a", 0, 0.0413, 0], ["Ca", "4a", 0, 0.2174, 0.4853], ["Ca", "8b", 0.1485, 0.2616, 1.0004], ["Ca", "8b", 0.1561, 0.4812, 0.4696], ["P", "4a", 0, 0.3844, 0.7511], ["P", "8b", 0.1828, 0.1067, 0.6972], ["O", "4a", 0, 0.1822, 0.1586]], "relaxed_in": "r²SCAN+rVV10", "starting_structure": "a calculated one from the Alexandria database"}, "ground_state": {"method": "r²SCAN+rVV10", "program": "our DFT code", "energy_above_hull_meV_per_atom": 115, "magnetic_order": "ferromagnetic", "kind_of_order_is_decided_in_this_method": false}, "notes_on_the_results": {"notes": ["Within 1.5 eV of the Fermi level the density of states, per eV and atom and averaged over about 0.1 eV, is highest (0.94) at +0.75 eV. Unaveraged, it is under 0.002, as in a gap or a very light band, from about −2.38 to −0.83 eV.", "The remaining notes are on the crystal's structure and ground state.", "The magnetic order is undecided, since a rougher run with opposed spins, which are slight within the atomic spheres, ended near or below parallel spins and wasn't followed up. DFT often gives a metal weak moments that the real one lacks, so this one's may not be real."]}, "run_times": {"this_property": ["Our DFT code, r²SCAN+rVV10 single point with density of states, 4 runs (20 atoms, 96 k-points, 640-point k-mesh for the density of states, spin-polarised): 6.2 to 9.2 min each on 16 vCPUs (Intel Xeon), summing to 30 min.", "Of these, the runs added for the analysis of the shells (methods run: r²SCAN+rVV10) used 4.6 vCPU-hours.", "Of these, the runs added for the analysis of the Fermi level (methods run: r²SCAN+rVV10) used 3.5 vCPU-hours.", "A calculation may also rest on runs that weren't added for it."]}}